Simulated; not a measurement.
{"formula": "BaPu2F8", "space_group": "P-1", "property": "altermagnetism and spin splitting", "method": {"name": "r²SCAN+U (U = 1 eV on Pu)", "program": "dft", "known_error": "Its classing of a given order agreed with a second analysis for all 137 antiferromagnets in our tests, so it is as sure as the calculated order and structure."}, "notes": ["These values belong to the calculated collinear order, which may well not be the real one, and another order would have others.", "The values leave out spin–orbit coupling.", "The remaining notes are on the crystal's structure and ground state.", "The moments on plutonium are the spins alone, without the orbital moment, which opposes the spin and is usually as large or larger. The real moments on plutonium, and their order, may be quite different, or they may vanish. With five 5f electrons plutonium's real moment is about 1 μB at most, and with six it is zero, so a larger spin here doesn't mean a larger real moment.", "An order of f orbitals can distort a crystal far more here than it really does.", "With spin–orbit coupling a gap in r²SCAN+U is usually too narrow, so it needn't be nearer the real one than the gap without.", "r²SCAN+U can choose the wrong magnetic order, or give one to a crystal that really has none."], "caution": "The crystal's structure or ground state is in some doubt; see the notes after the results.", "structure": {"cell": {"a": 4.172, "b": 6.22, "c": 7.05, "alpha": 65.81, "beta": 76.81, "gamma": 88.64}, "sites": [["Ba", "1a", 0, 0, 0], ["Pu", "2i", 0.3954, 0.3316, 0.3347], ["F", "2i", 0.056, 0.762, 0.7643], ["F", "2i", 0.1777, 0.424, 0.6384], ["F", "2i", 0.4249, 0.9274, 0.3534], ["F", "2i", 0.4657, 0.6942, 0.0362]], "relaxed_in": "r²SCAN+U (U = 1 eV on Pu)", "starting_structure": "a calculated one from the Alexandria database"}, "values": {"is_altermagnet": false, "largest_spin_moment_within_a_sphere_μB": 4.42}, "ground_state": {"method": "r²SCAN+U", "program": "dft", "energy_above_hull_meV_per_atom": 26, "magnetic_order": "antiferromagnetic"}, "notes_on_the_results": {"notes": ["In the calculated order, spins are opposed in all of the Pu–Pu pairs at 3.95 Å and in all at 4.01 Å. The real crystal's pattern can be another.", "It isn't an altermagnet, since an inversion takes one spin's atoms to the other's, which makes the two spins' bands the same at every k-point. None of the orders that were searched is one.", "The remaining notes are on the crystal's structure and ground state.", "The crystal's relaxation moved far from the starting structure.", "The crystal's relaxation began in space group C2/m with 11 atoms in the primitive cell, and didn't keep that symmetry."]}}